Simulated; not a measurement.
{"step": "SiH4* → SiH3* + H*", "covered_by": "Cl*, 10 in the cell, or 8.0 a nm²", "face": "tetragonal WSi₂(112)", "about": "Part of a network of reactions for the thermal atomic layer deposition of WSi2 on itself. The slab was cut from the crystal at rev-vdW-DF2's lattice (a = 3.226, c = 7.858 Å), and is 8.4 Å thick, with its lowest 57% of atoms held and Si outermost. In rev-vdW-DF2 it had the lowest surface energy of 19 endings of 9 low-index faces that aren't polar, each in its smallest cell, at chemical potentials midway between those of the film's equilibria with its two neighbouring solids. In rev-vdW-DF2's tests of this slab with Cl, CO and an adatom, a finer k-mesh than the energies' moved an energy of adsorption by up to 0.005 eV (0.3%), a wider cell (where the site was the same) by 0.04 eV (2.4%), and more held layers by 0.09 eV (5.5%), where the percentages are of those energies' mean size. Its outer atoms shift off their symmetric places, in patterns that lie within 0.02 eV a cell of one another. The film is taken to be this form of the crystal, though it may grow in another, or be amorphous.", "method": "Plane-wave PAW DFT in our DFT code. rev-vdW-DF2 made the structures and vibrations, from starts that learned potentials proposed, and r²SCAN+rVV10, optB88-vdW and RPBE are single points on those structures. optB88-vdW is close kin to rev-vdW-DF2, so their agreement shows little. RPBE has no dispersion, so it binds large fragments too weakly, to the slab and to each other. A star marks what is adsorbed. Energies are electronic, with no zero-point energy unless they say so. PET-MAD ran with D3 dispersion. The slab is W24Si60, with its lowest 48 atoms held, in a cell of 1.24 nm² by 25 Å, with a dipole correction. Its k-mesh is 2×2 shifted for structures and 3×3 for energies, which are extrapolated from a Gaussian smearing of 0.2 eV. Each energy had a search for lower electronic states. rev-vdW-DF2's also tested for a magnet, and the other methods have spin only where it found one. In a bond or a structure the slab's atoms are marked (s) and the layer's (l), and z is from the slab's highest atom under the layer alone. Atoms count as bonded within 1.22 times the sum of their covalent radii plus 0.1 Å, and hollows of different stacking aren't told apart. Wavenumbers are with the slab held still, so by the reduced mass the stretch of a bond to one of its atoms is too low, by up to about half where that atom is much the lighter. The layer is held still too, so the stretch of a heavy atom's bond to one of its light atoms can be several times too low. The layer's copies are spectators, and whatever the equation names is added to them. Every structure has that same count, which stay whole on the slab but are arranged anew, and its energy is taken against the layer alone, as its own search arranged it, which needn't be the lowest way. What is added can squeeze the spectators into the rest of a small cell, which can cost more than on a wide face at this coverage. Only a metal atom that is added, bare or in a complex, may bond to spectators, and not if one of its ligands is their like. Any other bond to one counts as another species, and so as another step. Whether such a layer would form, or last at a process's temperature, isn't tested here. Each reactant and product is at its lowest found, in a cell of its own with the whole layer. But SiH4* was sought by landing the free molecule, so a lower form may lie behind a barrier. A path may pass through such a form, and the values still count from the given one.", "the_layer_alone_in_rev-vdW-DF2": {"copies_by_their_bonds": {"Cl to 1 Si": 9, "Cl to 1 Si and 1 W": 1}, "it_rebuilds_the_face": "It moves atoms of the slab by up to about 1.8 Å."}, "search": "The learned potential PET-MAD began 18 scans and 40 guesses with the bonds half made, tried tops in 112 further arrangements of the spectators, and refined the lowest. DFT tried 2 of its lowest paths, and a lower one may exist. Moves between sites, of the spectators too, are taken to be faster than the step.", "known_errors": ["Against 15 barriers of small molecules on Ru, Rh, Ir and NiAl, derived from measurements (three are those of functionals that match molecular beams, one of them RPBE), the mean absolute error was 0.41 eV (46% of the mean size) in rev-vdW-DF2, 0.50 (55%) in r²SCAN+rVV10, 0.35 (39%) in optB88-vdW and 0.16 (18%) in RPBE. On average rev-vdW-DF2 put the 7 from the gas 0.56 eV (77%) too low, the 5 splittings on the surface 0.29 eV (31%) too low and the 3 recombinations 0.28 eV (22%) too high. In rev-vdW-DF2, 29 differences between them of over 0.2 eV (0.87 on average) were 58% off, and 86% had the right sign. So rev-vdW-DF2 missed our pass mark (0.2 eV and 25%, with differences under 50% off and 85% right in sign). RPBE met it. Trends between faces are barely tested. No measured case had a halogen, a precursor or a large ligand, or was on Mo or a silicide.", "That check is of clean faces. Among spectators only two values were checked, water's binding among O on Ru and CO's barrier to burning among O on Rh (with 0.44 of a layer, against the measured 0.5), and the mean absolute error was 0.18 eV (20% of the mean size) in rev-vdW-DF2, 0.33 (37%) in r²SCAN+rVV10, 0.18 (21%) in optB88-vdW and 0.27 (30%) in RPBE. These are too few for a pass.", "A lower arrangement may exist. A fragment that is no step's reactant has seldom had such a start.", "Of 161 random states and tops on covered faces, a search twice as long from another seed found one lower by over 0.1 eV for 29 (18%), by 1.12 eV at most, and only a higher one for 25. It found one for 1 of the 2 that had none.", "In 14 random cases with no spin in the narrower cells, VASP's r²SCAN+rVV10 gave the saddles' heights over their two ends within 0.008 eV of this program's on average (1.0% of their mean size), and 0.04 eV at worst."], "outcome": "The top is a saddle that was converged on DFT's forces, with a negative curvature along its mode. DFT relaxations from its two sides gave the structures before and after it. Those could stop at 0.05 eV/Å, so either may be a shelf and no true minimum.", "top_above_the_reactants_eV": {"covered": {"rev-vdW-DF2": 1.68, "r²SCAN+rVV10": 1.65, "optB88-vdW": 1.79, "RPBE": 2.19, "range": "0.54 eV, 30% of their mean size (0.14 eV without RPBE)"}, "clean": {"rev-vdW-DF2": 0.45, "r²SCAN+rVV10": 0.38, "optB88-vdW": 0.55, "RPBE": 0.59}}, "top_above_the_free_molecule_eV": {"covered": {"rev-vdW-DF2": 1.45, "r²SCAN+rVV10": 1.41, "optB88-vdW": 1.47, "RPBE": 2.42, "range": "1.01 eV, 60% of their mean size (0.06 eV without RPBE)", "signs": "agree"}, "clean": {"rev-vdW-DF2": 0.22, "r²SCAN+rVV10": 0.15, "optB88-vdW": 0.27, "RPBE": 0.7}}, "top_above_the_products_eV": {"covered": {"r²SCAN+rVV10": 1.66, "optB88-vdW": 1.19, "RPBE": 1.16}, "clean": {"rev-vdW-DF2": 1.62, "r²SCAN+rVV10": 1.74, "optB88-vdW": 1.7, "RPBE": 1.77}}, "reaction_energy_eV": {"covered": {"r²SCAN+rVV10": -0.01, "optB88-vdW": 0.6, "RPBE": 1.03, "signs": "too near zero to tell"}, "clean": {"rev-vdW-DF2": -1.17, "optB88-vdW": -1.15, "RPBE": -1.18}}, "rise_of_the_top_from_the_clean_face_eV": {"rev-vdW-DF2": 1.22, "r²SCAN+rVV10": 1.27, "optB88-vdW": 1.2, "RPBE": 1.72, "range": "0.52 eV, 38% of their mean size (0.07 eV without RPBE)", "signs": "agree"}, "rates": {"about": "By transition-state theory, at kT/h over the highest in free energy of the top and the two sides, with no tunnelling, diffusion or count of equivalent paths. Where two fragments meet, a constant is per site, and is to be multiplied by both coverages. The adsorbate's atoms vibrate harmonically on a rigid slab, with imaginary modes and those under 50 cm⁻¹ raised to that, which understates the entropy of what is loosely bound. They leave out the layer's own vibrations and the entropy of its arrangements.", "°C": [200, 300, 400], "forward": {"rev-vdW-DF2_zero_point_change_to_the_top_eV": -0.05, "rev-vdW-DF2_prefactor_over_the_top_at_300_°C_per_s": "1.5e+11", "log10_rate_constant_per_s": {"rev-vdW-DF2": [-6.1, -3.1, -1.0], "r²SCAN+rVV10": [-5.8, -2.9, -0.8], "optB88-vdW": [-7.3, -4.1, -1.8], "RPBE": [-11.6, -7.6, -4.8], "range": [5.8, 4.7, 4.0], "range_without_RPBE": [1.5, 1.2, 1.0]}}, "backward": {"rev-vdW-DF2_zero_point_change_to_the_top_eV": -0.05, "rev-vdW-DF2_prefactor_over_the_top_at_300_°C_per_s": "4.0e+13", "log10_rate_constant_per_s": {"rev-vdW-DF2": [-0.4, 2.1, 3.9], "r²SCAN+rVV10": [-3.6, -0.5, 1.7], "optB88-vdW": [1.4, 3.6, 5.2], "RPBE": [1.7, 3.9, 5.4], "range": [5.3, 4.4, 3.7], "range_without_RPBE": [5.0, 4.1, 3.5]}}, "from_the_gas": {"about": "Of an ideal gas that is trapped at every collision, and then either leaves or takes this step, on 15 sites a nm². It assumes a free way to where the path begins, which may be a ready hole in the layer, so the real chance may be orders of magnitude lower.", "collisions_per_site_and_s_at_10_Pa": [14000.0, 13000.0, 12000.0], "log10_chance_per_collision_if_the_way_in_is_free": {"rev-vdW-DF2": [-18.2, -15.4, -13.4], "r²SCAN+rVV10": [-17.8, -15.1, -13.1], "optB88-vdW": [-18.4, -15.6, -13.6], "RPBE": [-28.5, -23.9, -20.6], "range": [10.7, 8.8, 7.5], "range_without_RPBE": [0.6, 0.5, 0.5]}}}, "in_rev-vdW-DF2": {"apart": {"SiH4*": "it lies clear of the slab", "H*": "H to 1 Si", "SiH3*": "Si to 2 Si and 1 W; H to 1 Si"}, "along_the_path": {"before": {"eV_against_the_top_on_the_structures_mesh": -1.66, "parting_Si1–H3_Å": 1.5, "bonded": "it lies clear of the slab"}, "top": {"eV_against_the_top_on_the_structures_mesh": 0.0, "parting_Si1–H3_Å": 1.93, "bonded": "Si to 1 Si; H to 1 Si"}, "after": {"eV_against_the_top_on_the_structures_mesh": -0.85, "parting_Si1–H3_Å": 2.64, "bonded": "Si to 1 Si; H to 1 Si and 1 W"}}, "at_the_top": {"bonds_to_the_slab_Å": {"Si1–Si(s)": [2.69], "H3–Si(s)": [1.62]}, "own_bonds_Å": {"Si1–H2": 1.48, "Si1–H4": 1.49, "Si1–H5": 1.48}, "bader_charge_e": -0.25, "bader_charges_e": {"Si1": 2.23, "H2": -0.62, "H3": -0.62, "H4": -0.62, "H5": -0.62}, "work_function_eV": {"the_layer_alone": 5.79, "with_it": 5.53}, "wavenumbers_cm-1": "1050i 123 137 181 370 384 467 586 741 889 925 1568 2182 2214 2241", "to_the_nearest_spectators_Å": ["H2–Cl(l) 2.69", "H5–Cl(l) 3.20", "Si1–Cl(l) 3.22"], "structure_Å": "Si1 0.00 0.00 1.22; H2 -1.47 0.16 1.33; H3 0.56 -0.79 -0.45; H4 0.44 -1.29 1.82; H5 0.82 1.12 1.73; Si(s) 0.06 0.39 -1.44; Cl(l) -4.12 -0.23 1.07; Cl(l) 2.67 3.70 1.33; Cl(l) 3.19 -0.39 0.99"}}, "notes": ["In RPBE the reactant lies above the free molecule at this structure, so barriers and rates from that state mean little there."], "doubts": ["Some of these results are doubtful; see the notes after them."], "notes_on_the_results": {"doubts": ["SiH4*, with the layer, moves an atom of the slab by about 1.73 Å, so it doesn't simply lie on the face as that was cut.", "H*, with the layer, moves an atom of the slab by about 1.74 Å, so it doesn't simply lie on the face as that was cut.", "SiH3*, with the layer, moves an atom of the slab by about 1.9 Å, so it doesn't simply lie on the face as that was cut.", "In rev-vdW-DF2 2 of 3 starts of SiH3* on the clean face didn't stay as they were. The lowest of those became SiH2* + H*, 0.44 eV below the given state, which may be short-lived.", "The top, with the layer, moves an atom of the slab by about 1.78 Å, so it doesn't simply lie on the face as that was cut.", "The top is taken against the reactant's rearranged layer too."]}, "run_times": ["a search for a fragment's layers with the learned potential PET-MAD (102 atoms): 2,910 s on 16 vCPUs (AMD EPYC).", "anneals by molecular dynamics, and relaxations with a learned potential, and not DFT (94 atoms): 142 s on one shared H100.", "relaxations with a learned potential, and not DFT (94 atoms): 2 s on one shared H100.", "rev-vdW-DF2 relaxation of a slab in our DFT code, 5 runs (94 atoms): 66 to 220 s each on 16 vCPUs (AMD EPYC, Intel Xeon).", "rev-vdW-DF2 single point on a slab in our DFT code, with a search for lower electronic states, 5 runs (94 to 99 atoms): 21 to 319 s each on 16 vCPUs (AMD EPYC, Intel Xeon).", "a search for a fragment's poses with the learned potential PET-MAD (89 atoms): 140 s on 16 vCPUs (AMD EPYC).", "a search for a step's saddles with the learned potential PET-MAD, 2 runs (89 to 99 atoms): 1,162 to 2,084 s each on 16 vCPUs (AMD EPYC).", "a search for a fragment's poses among spectators with the learned potential PET-MAD (99 atoms): 672 s on 16 vCPUs (AMD EPYC).", "rev-vdW-DF2 search for a saddle and its ends in our DFT code, with the learned potential PET-MAD choosing the steps (99 atoms): 456 s on 16 vCPUs (AMD EPYC).", "r²SCAN+rVV10 single point on a slab in our DFT code, with a search for lower electronic states, 3 runs (94 to 99 atoms): 120 to 412 s each on 16 vCPUs (AMD EPYC, Intel Xeon).", "optB88-vdW single point on a slab in our DFT code, with a search for lower electronic states, 3 runs (94 to 99 atoms): 35 to 57 s each on 16 vCPUs (AMD EPYC, Intel Xeon).", "RPBE single point on a slab in our DFT code, with a search for lower electronic states, 3 runs (94 to 99 atoms): 38 to 53 s each on 16 vCPUs (AMD EPYC, Intel Xeon).", "rev-vdW-DF2 force constants of an adsorbate by finite differences in our DFT code (99 atoms): 293 s on 16 vCPUs (AMD EPYC)."]}